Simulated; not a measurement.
{"formula": "BaCoCm2S5", "space_group": "I4/mcm", "property": "refractive index and optical absorption", "method": {"name": "r²SCAN by independent particles, moved to HSE06's gap, without excitons, local fields, phonons or spin–orbit coupling", "program": "dft", "known_error": "We have no test on magnets, and in our tests on 54 other crystals with direct gaps over 1.2 eV, it missed the refractive index measured below the gap by 3% on average."}, "notes": ["HSE06 can open a false gap in a magnetic chalcogenide, pnictide or intermetallic compound of V, Cr, Fe, Co or Ni that is really a metal, or make a real gap far too wide: in one of our tests three times the measured one.", "The onsets share the error of HSE06's gap. We have no test on such magnets, and in our tests on four magnetic dioxides of actinides HSE06 missed the measured gap by 0.3 eV on average.", "The remaining notes are on the crystal's structure and ground state.", "Nearly all the compounds of Cm from which the hull is built are copies of like elements' compounds, so a missing competing phase is likelier than usual.", "r²SCAN can choose the wrong magnetic order, or give one to a crystal that really has none."], "caution": "Some of these results are doubtful; see the notes after them.", "values": {"refractive_index_at_long_wavelengths": 2.59, "electronic_permittivity": 6.71, "refractive_index_at_589_nm": 2.88, "refractive_index_at_589_nm_by_polarisation": {"across c": 2.79, "along c": 3.03}, "birefringence_at_long_wavelengths": 0.058, "birefringence_at_589_nm": 0.242, "abbe_number": null, "onset_of_direct_absorption_at_1_per_μm_eV": 2.26, "onset_above_band_gap_eV": 0.33, "onset_of_direct_absorption_at_10_per_μm_eV": 2.49, "direct_absorption_at_589_nm_per_μm": 0.024, "efficiency_of_an_ideal_solar_cell_0.5_μm_thick_by_direct_absorption_percent": 14.7}, "structure": {"cell": {"a": 7.77, "c": 13.503}, "sites": [["Ba", "4a", 0, 0, 0.25], ["Co", "4b", 0, 0.5, 0.25], ["Cm", "8h", 0.1626, 0.6626, 0], ["S", "4c", 0, 0, 0], ["S", "16l", 0.1472, 0.6472, 0.3659]], "relaxed_in": "r²SCAN", "starting_structure": "a guess, made by putting other elements into another crystal's structure, with its cell estimated from like compounds, by learned potentials and a fit to DFT's volumes"}, "ground_state": {"method": "r²SCAN", "program": "dft", "energy_above_hull_meV_per_atom": 20, "magnetic_order": "antiferromagnetic"}, "notes_on_the_results": {"notes": ["Every transition is moved up by 1.24 eV, which makes the least direct gap 1.93 eV, as in HSE06. That is also its band gap.", "The transition across r²SCAN's least direct gap is forbidden or nearly so: its Kane energy 2|p|²/m is under 0.01 eV. The first transition at that point whose mean Kane energy is 1 eV or more lies 1.88 eV higher.", "Direct absorption that is under 1 per μm, but can still matter in a thick piece, begins at the least direct gap of 1.93 eV.", "The polarisations' onsets lie close together: their spread, from where one reaches 1 per μm to where all do, is 0.08 eV.", "Up to 9 eV, the mean ε₂, smoothed by 0.1 eV, has peaks of 1.8 at 2.5 eV, 2.0 at 3.0 eV and 8.9 at 7.3 eV.", "Light of 589 nm lies above the direct gap, so the index there is the real part of a complex one, which we haven't tested and which can change fast with the wavelength. The mean index doesn't rise from 656 nm to 486, where it is 2.78 and 2.73, so it has no Abbe number.", "Sunlight (AM1.5G) offers 16.3 mA/cm² above the band gap of 1.93 eV, of which a film 500 nm thick on a mirror, with no reflection at its front, absorbs 9.9. With only the radiative loss of a perfect absorber with that gap, a film's efficiency would be 14.7%. That is as uncertain as the absorption near the edge.", "The shift exceeds the gap that it corrects, so the strength of the absorption near the edge is uncertain. Where that absorption is strong, the index is uncertain too, even at long wavelengths. In a magnet one shift for all transitions is crude, and those within an ion's own shell, which colour many such crystals, are missing. If p, d or f levels of Cm form a band edge, spin–orbit coupling mixes them, which can brighten a weak or forbidden transition, though not one that parity forbids. r²SCAN misplaces the f levels of Cm, so the transitions from or to them are unreliable.", "The remaining notes are on the crystal's structure and ground state.", "The ground state's band edges weren't searched for again with spin–orbit coupling, so its gap with that may be too wide.", "Without a U, the gap in r²SCAN of a compound with moments on an open d shell can be several times too narrow."]}, "run_times": {"this_property": ["HSE06 single point with band energies (36 atoms, 8 k-points, bands at 3 k-points, spin-polarised): 7.8 min on 32 vCPUs (Intel Xeon).", "r²SCAN single point with independent-particle optics, 2 runs (36 atoms, 75 k-points, spin-polarised): 54 s (1 k-point for the optics, 188 empty bands) and 81 min (287 empty bands, k·p interpolation between the k-points) on 16 vCPUs.", "Together these used 26 vCPU-hours."]}}